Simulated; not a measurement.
{"formula": "TlY3O6", "space_group": "R-3", "property": "refractive index and optical absorption", "method": {"name": "r²SCAN by independent particles, moved to HSE06's gap, without excitons, local fields, phonons or spin–orbit coupling", "program": "dft", "known_error": "In our tests on 54 crystals with direct gaps over 1.2 eV, it missed the refractive index measured below the gap by 3% on average, while Abbe numbers were about a quarter too high, and absorption near the edge was often only half the measured."}, "notes": ["If p, d or f levels of Tl form a band edge, spin–orbit coupling mixes them, which can brighten a weak or forbidden transition, though not one that parity forbids, and can shrink the spread between polarisations.", "The onsets share the error of HSE06's gap. In our tests on 150 semiconductors to which it gave 1 to 4 eV, HSE06 missed the measured gap by 0.3 eV on average, and was up to about 1 eV too narrow in ionic ones.", "The remaining notes are on the crystal's structure and ground state.", "The gap in r²SCAN is typically 20 to 30% too narrow, by our tests."], "values": {"refractive_index_at_long_wavelengths": 1.98, "electronic_permittivity": 3.93, "refractive_index_at_589_nm": 2.03, "refractive_index_at_589_nm_by_polarisation": {"across c": 2.04, "along c": 2.02}, "birefringence_at_long_wavelengths": 0.012, "birefringence_at_589_nm": 0.017, "abbe_number": 28, "onset_of_direct_absorption_at_1_per_μm_eV": 4.12, "onset_above_band_gap_eV": 0.44, "onset_of_direct_absorption_at_10_per_μm_eV": 4.5, "direct_absorption_at_589_nm_per_μm": 0, "efficiency_of_an_ideal_solar_cell_0.5_μm_thick_by_direct_absorption_percent": 0.0}, "structure": {"cell": {"a": 9.609, "c": 11.24}, "sites": [["Tl", "3a", 0, 0, 0], ["Tl", "3b", 0, 0, 0.5], ["Y", "18f", 0.0402, 0.2657, 0.2076], ["O", "18f", 0.0253, 0.2206, 0.4023], ["O", "18f", 0.0284, 0.1887, 0.8683]], "relaxed_in": "r²SCAN", "starting_structure": "a calculated one from the Alexandria database"}, "ground_state": {"method": "r²SCAN", "program": "dft", "energy_above_hull_meV_per_atom": 30, "magnetic_order": "none"}, "notes_on_the_results": {"notes": ["Every transition is moved up by 0.93 eV, which makes the least direct gap 3.77 eV, as in HSE06. The band gap in HSE06 is 3.68 eV, and without phonons nothing is absorbed between the two.", "The transition across r²SCAN's least direct gap, at Γ, is forbidden or nearly so: its Kane energy 2|p|²/m is under 0.01 eV. The first transition at that point whose mean Kane energy is 1 eV or more lies 0.40 eV higher.", "Direct absorption that is under 1 per μm, but can still matter in a thick piece, begins at the least direct gap of 3.77 eV.", "Some polarisation reaches 1 per μm at 4.06 eV, and at 4.34 eV all of them do, a spread of 0.29 eV. By axis, it is first reached at 4.06 eV across c and 4.34 eV along c.", "Up to 11 eV, the mean ε₂, smoothed by 0.1 eV, has peaks of 1.2 at 4.6 eV, 2.7 at 5.4 eV, 2.8 at 5.9 eV and 5.8 at 8.0 eV."]}, "run_times": {"this_property": ["HSE06 single point (20 atoms, 32 k-points): 15 s on 16 vCPUs (AMD EPYC).", "r²SCAN single point with independent-particle optics (20 atoms, 54 k-points, 175 bands, k·p interpolation between the k-points): 64 s on 4 vCPUs (Intel Xeon).", "r²SCAN single point with independent-particle optics (20 atoms, 54 k-points, 1 k-point for the optics, 63 empty bands): 22 s on 4 vCPUs (Intel Xeon).", "Together these used 9.7 vCPU-minutes."]}}